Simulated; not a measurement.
{"defect": "interstitial O", "place": "5.7 Å into the amorphous SiO₂ from interface 2, strained Si₀.₇₅Ge₀.₂₅(110) under nitrided SiO₂", "stack": "nitrided SiO₂ on strained Si₀.₇₅Ge₀.₂₅(110)", "series": ["interstitial O beside site 174 in a stack of nitrided SiO₂ on Si(110), and in stacks of the same bonding, by the channel's share of Ge"], "model": "The clean cell has 235 atoms and is 10.9 × 11.5 Å in the plane. It repeats 19 Å of Si₀.₇₅Ge₀.₂₅ and 13 Å of amorphous SiO₂, with no vacuum. In the plane the Si₀.₇₅Ge₀.₂₅ has r²SCAN's lattice constant of Si (a = 5.444 Å). The alloy has its share of Ge in each plane, at random, but its atoms that bond to the film's anions are all Si, and so are those that bear H. Its band edges are those of a 16-atom cell, which in r²SCAN lay within 0.06 eV (about 10% of the gap) of the mean of six random 64-atom ones. The film is one small, fully bonded network of about 2.3 g/cm³, which stands in for the glass. It has five N atoms near interface 1 and three near interface 2, but its band edges and permittivity are taken as the pure oxide's. The channel's atoms with one, two and three bonds to O or N number 11, 0 and 0 at interface 1, and 10, 0 and 1 at interface 2. The cell has the bonds of a model of nitrided SiO₂ on Si(110). That is one of 48 networks that were annealed by switching bonds under a model of springs, with four H atoms on chosen sorts of site. The learned potential PET-MAD relaxed the lowest, and r²SCAN chose among eight for a low energy, a clean gap, a small field in the channel and a usual density. The cell was aged until 47 anneals and pushes with PET-MAD proposed nothing that r²SCAN put 0.01 eV lower. r²SCAN then relaxed its atoms and its period. A real interface has many local structures, and this is only one.", "method": "Plane-wave PAW DFT in our DFT code, with waves that fade out about a cutoff of 510 eV and end at 561, the one k-point (¼, ¼, ¼) and 0.01 eV of Gaussian smearing. The meta-GGA r²SCAN and the screened hybrid HSE06 each relaxed all the atoms, at a fixed lattice. The learned potential PET-MAD, which knows no charge, relaxed 74 starts near this site and proposed 30 forms. Rough neutral single points, and then the relaxed states' orbitals, suggested which charges could be stable with the Fermi level between about -1.6 and 2.5 eV on HSE06's scale below. No charge past ±4 was tried, nor past ±2 in a cell that differs from the clean one only by an O atom or an added H. r²SCAN relaxed the likeliest forms, and some that were built by rule, with the charge +2, +1, 0, −1 or −2. In each charge that it held, it also relaxed any new form among the lowest two that another learned potential found from those forms and 32 or more distortions. That search had two rounds, whose starts and forms are counted together, repeats included. The second had more and other distortions, and handed up to twice as many forms to r²SCAN. HSE06 relaxed the lowest of them and further starts, with the charge 0, −1 or −2. Each charge's lowest state was then solved again, in every functional, with a free spin and a search for lower electronic states. A charge counts only if it stays at the defect. Its periodic images are removed by this study's own solution of Komsa and Pasquarello's model, with a Gaussian charge and a fitted dipole between layers of calculated permittivity, lined up at the far atoms. As a check, HSE06 relaxed each state again in a cell of twice the area, without that search. A layer's band edges are calculated apart, in the same functional on a k-mesh, and lined up by the potential at its inner atoms. They are the bulk material's, and lack a thin layer's confinement, though a monolayer's are those of the lone sheet. A crystal's have r²SCAN's shift from spin–orbit coupling, which nothing else has, and a glass's lie in the tails of its bands. No energy has vibrations or temperature.", "known_errors": "Against 10 measured levels of dangling bonds at Si and SiC under SiO₂, HSE06 was 0.58 eV off on average (28% of the gap). That failed our check, as it did no better between like cases than predicting no change. On Si its +1/0 levels were on average 0.31 eV too low (28%), and its 0/−1 levels 0.13 eV too high (12%). On SiC those of a C adatom over a second-layer C, which may not be the measured centre, were 2.01 eV too high (62%). Against 46 measured levels of main-group defects in bulk crystals, placed in the middle of such stacks' channels, HSE06 gave a value for 43, and was 0.13 eV off on average (7% of the gap). That missed our marks, but beat predicting no change between like cases. Against 24 measured levels of transition metals placed likewise, HSE06 was 0.18 eV off on average (13% of the gap). That passed our check. Against 9 measured levels in insulators, which are less surely assigned, HSE06 gave a value for 7, and was 0.54 eV off on average (8% of the insulator's calculated gap), mostly too low. That missed our marks, but beat predicting no change between like cases. Against 36 measured valence offsets at insulators, HSE06 was 0.73 eV off on average (36% of their size), mostly too low. That missed our marks, but beat predicting no change between like cases. HSE06's isotropic hyperfine couplings were a median of 22% from 9 measured ones. That missed our marks, but beat predicting no change between like cases. A 4×4 k-mesh moved r²SCAN's formation energies of seven defects by up to 0.03 eV (about 1%) in a stack on Si that is 12 Å wide, and a Si vacancy's by 0.18 eV (about 5%) in one of 11 Å. The search for forms had one round unless the method says two, and it can miss a lower one, above all in a glass. After one round, a harder search put some charge over 0.1 eV lower in r²SCAN in 18 of 70 random defects, by 0.55 eV on average (19% of those formation energies) and up to 1.3. After two, a third round did so in 8 of 50 others, by 0.47 eV on average (23% of those formation energies) and up to 1.0. A state with fewer than two unpaired electrons had our DFT code's light search for lower electronic states, and its standard one lowered none of 180 such states. In 139 defects, VASP's r²SCAN levels on the same structures differed by 0.02 eV on average (0.8% of the first layer's HSE06 gap).", "notes": ["A cell of twice the area moves HSE06's energy of charge −2 by +0.19 eV, so the values aren't converged to better than that.", "The defect may have further levels in its own layer's wider gap, since a charge whose orbital lies in the bands of Si₀.₇₅Ge₀.₂₅ can't be kept on it here.", "At a level outside the gap of Si₀.₇₅Ge₀.₂₅, one of the two charges would in time give its carrier to those bands. It stays at the defect here, since this thin cell's gap is wider or its own atoms hold it."], "conventions": "Edges, levels and orbitals count from each functional's own valence edge of Si₀.₇₅Ge₀.₂₅, where that layer comes nearest to the defect. A formation energy has the Fermi level there, and exchanges atoms with O₂ molecules. Atoms keep their numbers in the clean stack. The near atoms' places count from the defect's centre, with z across the layers. Each is at its periodic image nearest that, so a bond may cross the cell's edge. An IAO charge is an atom's charge in our DFT code's intrinsic atomic orbitals. A distortion includes any shift of whole layers against each other, which so small a cell can exaggerate.", "band_edges_eV": {"HSE06": {"Si₀.₇₅Ge₀.₂₅": {"valence": 0.0, "conduction": 0.9}, "amorphous SiO₂": {"valence": -3.83, "conduction": 3.64}}, "HISS": {"Si₀.₇₅Ge₀.₂₅": {"valence": 0.0, "conduction": 1.16}, "amorphous SiO₂": {"valence": -4.34, "conduction": 4.21}}, "TASK": {"Si₀.₇₅Ge₀.₂₅": {"valence": 0.0, "conduction": 0.82}, "amorphous SiO₂": {"valence": -3.62, "conduction": 4.88}}, "r²SCAN": {"Si₀.₇₅Ge₀.₂₅": {"valence": 0.0, "conduction": 0.55}, "amorphous SiO₂": {"valence": -3.24, "conduction": 3.13}}, "G₀W₀ from HSE06, in the bulk crystal, on HSE06's scale, with no like correction to the defect's levels": {"known_error": "G₀W₀'s edges aren't shown to be better than the hybrids'. It has no vertex terms or vibrations, its gap of Si is 1.41 eV, or 26% over the 1.12 measured at room temperature, and a start from r²SCAN made seven crystals' gaps 6 to 15% narrower.", "Si₀.₇₅Ge₀.₂₅": {"valence": -0.55, "conduction": 0.61}}}, "lowest held charges as the Fermi level rises through the gap of Si₀.₇₅Ge₀.₂₅": {"HSE06": ["−1", "−2"], "HISS": ["0", "−1", "−2"], "TASK": ["−1", "−2"], "r²SCAN": ["−1", "−2"]}, "charge_transition_levels": [{"charges": "0/−1", "eV": {"HSE06": -0.01, "HISS": 0.05, "TASK": -0.42, "r²SCAN": -0.48}, "against Si₀.₇₅Ge₀.₂₅": {"under the valence edge": ["HSE06", "TASK", "r²SCAN"], "in the gap": ["HISS"]}, "in_HSE06": {"both_charges_can_be_the_lowest": true, "mass_weighted_distortion_angstrom_root_u": 14.3, "note": "The two charges differ in their bonds, so the distortion and any relaxation energy include that rebonding, which may have a barrier.", "from the edges of Si₀.₇₅Ge₀.₂₅, eV": {"over_valence": -0.01, "under_conduction": 0.91}, "from the edges of amorphous SiO₂, eV": {"over_valence": 3.82, "under_conduction": 3.65}, "eV in a cell of twice the area": -0.04}}, {"charges": "−1/−2", "eV": {"HSE06": 0.33, "HISS": 0.7, "TASK": 0.04, "r²SCAN": 0.06}, "against Si₀.₇₅Ge₀.₂₅": {"in the gap": ["HSE06", "HISS", "TASK", "r²SCAN"]}, "in_HSE06": {"both_charges_can_be_the_lowest": true, "mass_weighted_distortion_angstrom_root_u": 16.6, "note": "The two charges differ in their bonds, so the distortion and any relaxation energy include that rebonding, which may have a barrier.", "from the edges of Si₀.₇₅Ge₀.₂₅, eV": {"over_valence": 0.33, "under_conduction": 0.56}, "from the edges of amorphous SiO₂, eV": {"over_valence": 4.17, "under_conduction": 3.31}, "eV in a cell of twice the area": 0.52}}], "U = E(q+1) + E(q−1) − 2E(q), in eV, by q": {"−1": {"HSE06": 0.35, "HISS": 0.65, "TASK": 0.46, "r²SCAN": 0.54}}, "charge_states": [{"charge": "0", "formation_energy_eV": {"HSE06": 1.71, "HISS": 1.76, "r²SCAN": 1.63}, "in_HSE06": {"net_spin_moment_mu_B": 0, "atoms": [{"atom": "O236", "bonds_angstrom": {"O197": 1.433, "Si137": 1.666}, "bond_angles_degrees": [108.9], "iao_charge": -0.51}, {"atom": "Si137", "bonds_angstrom": {"O169": 1.585, "O174": 1.597, "O201": 1.62, "O236": 1.666}, "bond_angles_degrees": [106.3, 107.2, 108.1, 108.5, 112.7, 113.8], "iao_charge": 1.86, "iao_charge_in_the_clean_stack": 1.85}, {"atom": "O197", "bonds_angstrom": {"O236": 1.433, "Si165": 1.647}, "bond_angles_degrees": [107.3], "iao_charge": -0.48, "iao_charge_in_the_clean_stack": -0.92}], "new_bonds_angstrom": {"Si137–O236": 1.67, "O197–O236": 1.43}, "broken_bonds_angstrom": {"Si137–O197": 2.52}, "largest_move_of_a_host_atom_angstrom": {"within 5 Å": 0.84, "beyond": 0.43}, "localised_orbitals": [{"eV": -2.78, "spin": "both", "filling": 1.0, "share_on_the_near_atoms": 0.82, "largest_shares": {"O197": 0.36, "O236": 0.36}}], "included_correction_for_periodic_images_eV": 0.0, "near_atoms_angstrom": {"O236": [0.0, 0.0, 0.0], "O197": [1.02, -0.98, -0.26], "Si137": [0.24, 1.3, -1.01], "Si165": [0.48, -2.41, 0.34], "O201": [0.66, 2.54, -0.06], "O169": [1.33, 0.92, -2.08], "O174": [-1.17, 1.68, -1.67], "O175": [-1.25, 1.92, 1.58], "O198": [-1.05, -2.67, -0.06], "Si148": [0.22, 2.61, 1.5], "O210": [0.54, -2.52, 1.95], "O221": [1.28, 1.83, 2.43], "O178": [-0.88, -0.11, 3.18], "Si145": [-2.0, 0.86, 2.55], "O206": [2.16, -0.62, 2.55], "Si149": [2.58, 0.91, 2.28], "O213": [3.27, 1.26, 0.85]}}, "change of HSE06's formation energy in a cell of twice the area, eV": 0.04, "higher_forms_without_the_electronic_search": {"r²SCAN": [{"eV_higher": 0.1, "net_spin_moment_mu_B": 0, "new_bonds_angstrom": {"Si155–O236": 1.65, "O174–O236": 1.49}, "broken_bonds_angstrom": {"Si155–O174": 2.46}}, {"eV_higher": 0.32, "net_spin_moment_mu_B": 0, "new_bonds_angstrom": {"Si155–O236": 1.66, "O209–O236": 1.48}, "broken_bonds_angstrom": {"Si155–O209": 2.32}}, {"eV_higher": 0.78, "net_spin_moment_mu_B": 0, "new_bonds_angstrom": {"Si145–O236": 1.62}}]}}, {"charge": "−1", "formation_energy_eV": {"HSE06": 1.7, "HISS": 1.82, "r²SCAN": 1.15}, "in_HSE06": {"net_spin_moment_mu_B": 1, "atoms": [{"atom": "O236", "bonds_angstrom": {"Si145": 1.651}, "iao_charge": -0.56}], "new_bonds_angstrom": {"Si145–O236": 1.65}, "largest_move_of_a_host_atom_angstrom": {"within 5 Å": 0.7, "beyond": 0.22}, "hirshfeld_spins": {"O236": 0.82}, "hyperfine_couplings_MHz": [{"atom": "O236", "isotope": "O-17", "isotropic": -42.2, "principal_values": [-313.3, 91.5, 95.2]}, {"atom": "O175", "isotope": "O-17", "isotropic": -27.6, "principal_values": [-55.0, -14.0, -13.9]}, {"atom": "Si145", "isotope": "Si-29", "isotropic": 44.3, "principal_values": [42.4, 44.8, 45.8]}, {"atom": "O219", "isotope": "O-17", "isotropic": -15.8, "principal_values": [-45.2, -1.1, -1.0]}], "localised_orbitals": [{"eV": -2.61, "spin": "up", "filling": 1.0, "share_on_the_near_atoms": 0.58, "largest_shares": {"O236": 0.26, "O175": 0.16, "O219": 0.04, "O178": 0.04}}, {"eV": -2.16, "spin": "down", "filling": 1.0, "share_on_the_near_atoms": 0.63, "largest_shares": {"O236": 0.43, "O175": 0.07}}], "included_correction_for_periodic_images_eV": 0.09, "near_atoms_angstrom": {"O197": [0.43, -0.48, -0.02], "Si137": [0.36, 0.89, -0.87], "Si165": [0.29, -2.04, 0.33], "O201": [0.66, 2.16, 0.06], "O174": [-1.0, 1.2, -1.66], "O236": [-2.3, 0.77, 0.73], "O169": [1.52, 0.72, -1.97], "O198": [-1.18, -2.5, -0.1], "O210": [0.47, -2.31, 1.92], "Si148": [0.3, 2.67, 1.56], "O175": [-1.14, 2.23, 2.01], "O178": [-0.89, 0.01, 3.15], "Si145": [-2.11, 0.85, 2.37], "O206": [2.11, -0.48, 2.61], "O221": [1.46, 2.09, 2.54], "Si149": [2.63, 1.02, 2.35], "O213": [3.36, 1.23, 0.91]}}, "change of HSE06's formation energy in a cell of twice the area, eV": 0.01, "higher_forms_without_the_electronic_search": {"r²SCAN": [{"eV_higher": 0.32, "net_spin_moment_mu_B": 1, "new_bonds_angstrom": {"Si137–O236": 1.65}}]}}, {"charge": "−2", "formation_energy_eV": {"HSE06": 2.03, "HISS": 2.51, "r²SCAN": 1.21}, "in_HSE06": {"net_spin_moment_mu_B": 0, "atoms": [{"atom": "O236", "bonds_angstrom": {"Si165": 1.593, "Si137": 1.693}, "bond_angles_degrees": [134.9], "iao_charge": -0.92}, {"atom": "Si165", "bonds_angstrom": {"O236": 1.593, "O210": 1.624, "O198": 1.63, "O179": 1.666}, "bond_angles_degrees": [101.6, 103.2, 105.8, 109.5, 114.2, 121.4], "iao_charge": 1.82, "iao_charge_in_the_clean_stack": 1.84}, {"atom": "O197", "bonds_angstrom": {"Si149": 1.663, "Si137": 1.729}, "bond_angles_degrees": [135.2], "iao_charge": -0.96, "iao_charge_in_the_clean_stack": -0.92}], "new_bonds_angstrom": {"Si137–O236": 1.69, "Si149–O197": 1.66, "Si165–O236": 1.59}, "broken_bonds_angstrom": {"Si165–O197": 2.83}, "largest_move_of_a_host_atom_angstrom": {"within 5 Å": 1.56, "beyond": 0.4}, "included_correction_for_periodic_images_eV": 0.36, "near_atoms_angstrom": {"O236": [-0.22, -0.76, -0.39], "Si137": [0.6, 0.71, -0.6], "O197": [1.66, 0.21, 0.67], "Si165": [0.12, -2.14, 0.34], "O174": [-0.76, 1.22, -1.65], "O201": [0.55, 2.29, -0.02], "O169": [1.65, 0.54, -1.86], "O175": [-1.37, 1.99, 1.64], "O210": [0.39, -2.21, 1.94], "Si148": [0.14, 2.61, 1.49], "Si149": [2.36, 0.96, 1.98], "O198": [-1.27, -2.98, 0.2], "O179": [1.36, -3.0, -0.37], "O178": [-1.07, -0.05, 3.23], "O221": [1.17, 1.96, 2.55], "Si145": [-2.15, 0.96, 2.57], "O206": [2.17, -0.51, 2.92], "O213": [3.3, 2.0, 0.94]}}, "change of HSE06's formation energy in a cell of twice the area, eV": 0.19, "higher_forms_without_the_electronic_search": {"HSE06": [{"eV_higher": 0.13, "net_spin_moment_mu_B": 0, "new_bonds_angstrom": {"Si137–O236": 1.75, "Si145–O236": 1.59}, "broken_bonds_angstrom": {"Si145–O200": 2.7}}], "r²SCAN": [{"eV_higher": 0.06, "net_spin_moment_mu_B": 0, "new_bonds_angstrom": {"Si137–O236": 1.75, "Si145–O236": 1.59}, "broken_bonds_angstrom": {"Si145–O200": 2.7}}, {"eV_higher": 0.13, "net_spin_moment_mu_B": 0, "new_bonds_angstrom": {"Si137–O236": 1.71, "Si145–O236": 1.66}}, {"eV_higher": 0.64, "net_spin_moment_mu_B": 0, "new_bonds_angstrom": {"Si137–O236": 1.65, "Si155–O236": 1.74}}]}}], "to_add_to_HSE06's_formation_energies_eV": {"with O from amorphous SiO₂ that is in equilibrium with the element Si": 4.29}, "charges_tried_and_not_held": {"r²SCAN": {"+2": "a hole lay in the stack's own filled states, wholly or in part", "+1": "a hole lay in the stack's own filled states, wholly or in part"}}, "agreement_of_the_functionals": {"formation_energies_of_one_sign": "3 of 3"}, "run_times": ["r²SCAN relaxation in our DFT code (235 atoms): 61 s on 16 vCPUs (AMD EPYC).", "search of the defect's forms with the learned potential PET-MAD, 2 runs (236 atoms): 321 to 344 s each on 16 vCPUs (Intel Xeon).", "r²SCAN single point with a search for lower states in our DFT code (235 atoms): 123 s on 16 vCPUs (AMD EPYC).", "r²SCAN rough single points on the proposed forms in our DFT code, 5 runs (236 atoms): 136 to 180 s each on 16 vCPUs (AMD EPYC 9755, Intel Xeon 6975P-C).", "r²SCAN relaxation in our DFT code, 26 runs (235 to 236 atoms): 10 to 32 s each on one H100.", "relaxations with a learned potential, and not DFT, 6 runs (236 atoms): 9 to 14 s each on one shared H100.", "r²SCAN single point with a search for lower states in our DFT code, 3 runs (236 atoms): 12 to 14 s each on one H100.", "HSE06 relaxation in our DFT code (235 atoms): 268 s on 16 vCPUs (AMD EPYC).", "HSE06 single point with a search for lower states in our DFT code (235 atoms): 37 s on one H200.", "HSE06 relaxation in our DFT code, 7 runs (236 to 471 atoms): 18 to 75 s each on one H100.", "HSE06 single point with a search for lower states in our DFT code, 3 runs (236 atoms): 34 to 43 s each on one H100.", "HISS single point with a search for lower states in our DFT code, 3 runs (236 atoms): 49 to 58 s each on one H100.", "HISS single point with a search for lower states in our DFT code (235 atoms): 57 s on one H200.", "TASK single point with a search for lower states in our DFT code, 3 runs (236 atoms): 12 to 14 s each on one H100.", "TASK single point with a search for lower states in our DFT code (235 atoms): 108 s on 16 vCPUs (AMD EPYC).", "HSE06 relaxation in our DFT code (470 atoms): 32 s on one H200."]}